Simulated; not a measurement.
{"material": "amorphous Si₇₁P₁₈Li₁₁ oxide", "nominal_atomic_percent": {"Li": 3.76, "O": 65.81, "P": 6.15, "Si": 24.27}, "how_its_cells_were_made": "The learned potential PET-MAD-S 1.6 cooled 6 melts of about 100 atoms (starting temperature 4200 to 4500 K) at 120 K/ps, with its pressure corrected to DFT's, to 45% of their starting temperature, and then to 300 K in a few ps. VASP, in r²SCAN+rVV10 without spin, then relaxed each glass's atoms and volume at 0 K. Springs kept the hot anions from pairing. So fast a quench leaves more disorder than a real glass has, and the composition may really crystallise or unmix.", "cell": "Number 4 of 6. One cell's values scatter about the glass's.", "atoms_in_the_cell": {"Li": 3, "O": 67, "P": 7, "Si": 24}, "structure": {"method": "A learned potential's quench, last relaxed in r²SCAN+rVV10 by our DFT code.", "cubic_cell_side_angstrom": 11.542, "positions_angstrom": {"Li": [[7.89, 9.2, 3.1], [7.96, 8.54, 11.19], [2.28, 6.93, 11.28]], "O": [[2.93, 2.8, 4.64], [10.79, 6.51, 5.29], [2.59, 8.43, 3.2], [4.0, 2.09, 8.94], [0.67, 1.0, 1.92], [7.7, 10.69, 7.57], [5.88, 1.54, 7.02], [0.34, 2.26, 4.12], [5.96, 0.25, 8.96], [0.39, 7.11, 10.9], [9.26, 7.59, 3.45], [10.7, 9.17, 0.08], [4.25, 6.72, 4.2], [3.86, 1.18, 2.82], [8.0, 9.94, 10.0], [2.12, 5.72, 3.04], [4.14, 10.13, 2.22], [0.72, 5.85, 7.41], [8.39, 9.47, 1.32], [5.85, 6.78, 6.07], [2.04, 3.01, 10.4], [5.81, 4.99, 7.61], [4.69, 10.59, 7.15], [4.04, 10.92, 4.7], [11.07, 3.83, 11.15], [7.59, 1.62, 4.65], [0.14, 3.54, 8.64], [0.95, 3.65, 6.14], [6.49, 11.13, 5.62], [9.41, 8.67, 5.82], [1.09, 3.61, 1.96], [8.1, 5.89, 7.79], [7.1, 4.09, 5.71], [2.6, 4.16, 8.1], [1.72, 10.18, 1.66], [10.15, 2.65, 2.25], [0.19, 8.28, 6.99], [6.17, 0.03, 3.24], [10.7, 10.43, 2.32], [9.15, 4.86, 9.74], [6.42, 3.0, 9.25], [9.73, 0.04, 0.16], [11.51, 7.51, 1.91], [8.68, 4.26, 0.77], [9.0, 2.34, 10.59], [4.24, 8.61, 5.74], [1.55, 1.05, 6.07], [2.36, 10.13, 6.28], [8.43, 10.86, 4.01], [2.5, 5.32, 0.41], [1.11, 10.92, 4.06], [11.25, 10.67, 6.29], [9.79, 9.6, 8.23], [9.65, 6.94, 0.72], [6.79, 5.56, 9.95], [7.89, 3.74, 3.22], [6.17, 8.41, 4.07], [3.16, 8.35, 0.71], [8.12, 6.29, 5.43], [11.43, 1.42, 10.21], [1.82, 7.06, 5.28], [9.33, 0.31, 9.05], [4.38, 4.5, 9.89], [8.56, 7.33, 9.82], [10.06, 5.22, 2.75], [5.47, 2.96, 3.96], [3.66, 3.76, 2.26]], "P": [[2.91, 9.2, 1.87], [3.87, 10.09, 5.98], [8.17, 6.01, 9.34], [11.03, 7.69, 0.36], [7.27, 0.11, 4.41], [8.62, 10.48, 8.8], [5.28, 7.63, 4.94]], "Si": [[2.64, 6.93, 3.9], [9.33, 7.22, 5.07], [10.08, 6.76, 2.33], [0.19, 2.43, 2.52], [7.0, 3.15, 4.44], [0.45, 2.95, 10.13], [5.82, 4.52, 9.13], [9.17, 3.94, 2.28], [5.56, 1.78, 8.62], [1.12, 11.1, 5.66], [2.35, 4.64, 1.78], [3.24, 3.45, 9.4], [4.57, 11.35, 3.2], [6.21, 11.47, 7.29], [10.51, 9.32, 6.81], [1.48, 2.45, 5.23], [3.99, 2.72, 3.41], [9.88, 0.99, 10.43], [0.61, 11.05, 2.52], [1.09, 4.3, 7.59], [9.73, 10.2, 1.01], [0.51, 6.9, 6.23], [7.01, 5.55, 6.51], [9.45, 3.84, 10.97]]}}, "density": {"method": "The volume that VASP's r²SCAN+rVV10 gave after the learned potential's quench.", "known_error": "It was 4% from the measured density (root mean square) in 45 oxide glasses and dense films.", "g_per_cm3": 2.14}, "thermal_conductivity": {"method": "Calculated by the harmonic theory of Allen and Feldman, in r²SCAN+rVV10 without spin, by our plane-wave PAW DFT code. That relaxed the cell's atoms again at its volume, to 0.003 eV/Å, and found its force constants by perturbation theory, at 500 eV and Γ. They were interpolated to 4×4×4 wavevectors, with the long-ranged forces of the Born charges. A mode's diffusivity sums its couplings to the others by the heat flux, and we gave that sum's delta function a Gaussian's standard deviation of 1.5 meV, which is four spacings of the lower half of the modes. The modes have Bose–Einstein statistics, and the structure is frozen at every temperature. Anharmonicity, the long free paths of sound waves, any electrons' heat and a film's interfaces are left out.", "known_error": "It usually reads low, and it failed its check on films. For about 55 bulk oxide glasses at room temperature, it gave a median 0.8 of the measured value, and 0.65 to 1.1 for eight in ten. About a quarter of those were measured as diffusivities, which we multiplied by our own heat capacities. For 19 oxide and nitride films the median was 0.8 too, but that range was 0.5 to 1.6, and it predicted the changes between one laboratory's films no better than assuming none. In–Zn and In–Ga–Zn oxides read 0.45 to 0.75, and no oxide of Hf or Zr could be checked. Other temperatures are nearly unchecked, and the cold values can be much lower still, as Si₃N₄'s was at 100 K.", "at_300_k_w_per_m_k": 0.734, "along_x_y_and_z_at_300_k_w_per_m_k": [0.713, 0.933, 0.556], "by_temperature_w_per_m_k": {"100 K": 0.373, "150 K": 0.51, "200 K": 0.608, "250 K": 0.68, "300 K": 0.734, "400 K": 0.81, "500 K": 0.858, "600 K": 0.89}}, "dielectric_response": {"method": "Perturbation theory in r²SCAN+rVV10 by our DFT code, on a shifted 2×2×2 mesh, with the ions' part from the harmonic modes at Γ. One soft mode can dominate that part in a cell.", "known_error": "These weren't themselves checked against measurements. In 356 oxide cells both constants were a median 2% above those of a method in VASP, whose static constant erred by about 25% against measured oxides. That one was 1.6 to 1.8 times too high for five of nine films with much La or Zr, and only 0.4 to 0.6 of the four highest measured constants, those of Nb₂O₅, SrTa₂O₆, LaLuO₃ and a bismuth borate.", "electronic_dielectric_constant": 2.1, "static_dielectric_constant": 3.79, "mean_born_charges_e": {"Li": 1.07, "O": -1.54, "P": 3.37, "Si": 3.19}}, "run_times": ["r²SCAN+rVV10 relaxation, perturbation theory with a field and Allen–Feldman sums in our DFT code (101 atoms): 434 s on 16 vCPUs (AMD EPYC)."]}